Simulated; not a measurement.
{"formula": "TbTmSi2O7", "space_group": "C2", "property": "effective masses", "method": {"name": "r²SCAN without spin–orbit coupling or phonons, as the bare bands' conductivity masses, averaged over each edge's carriers at 300 K", "program": "Our DFT code and BoltzTraP2 26.3.1"}, "notes": ["A carrier's mass is the harmonic mean over directions.", "The distance to the next band is the least at one k-point, among the states within 0.1 eV of the edge.", "Real 4f levels, which are left out, can lie within the gap, and then take the place of a band edge.", "The remaining notes are on the crystal's structure and ground state.", "Tb and Tm are calculated as trivalent, with their 4f electrons held in the core, so those moments and levels are left out. Their PAW files are pslibrary's, regenerated with an added f projector that was set by agreement with VASP.", "Tb's filled 4f level can really lie above the anions' bands, and narrow the gap greatly. Tm's empty 4f level may really lie below the conduction band, and narrow the gap.", "The gap in r²SCAN is usually too narrow, unless a real 4f level lies inside it."], "caution": "Some of these results are doubtful; see the notes after them.", "structure": {"cell": {"a": 6.847, "b": 8.922, "c": 4.724, "beta": 101.74}, "sites": [["Tb", "2a", 0, 0, 0], ["Tm", "2a", 0, 0.3876, 0], ["Si", "4c", 0.2187, 0.6982, 0.4133], ["O", "2b", 0, 0.7131, 0.5], ["O", "4c", 0.1192, 0.1964, 0.2844], ["O", "4c", 0.2282, 0.546, 0.2249], ["O", "4c", 0.2446, 0.8455, 0.2196]], "relaxed_in": "r²SCAN", "starting_structure": "a calculated one from the Alexandria database"}, "values": {"electron_mass_mₑ": 0.53, "electron_masses_by_direction_mₑ": {"at 17° from [10−1]": 0.49, "at 4° from [101]": 0.53, "along b": 0.57}, "electron_density_of_states_mass_mₑ": 0.52, "effective_density_of_conduction_states_at_300_K_per_cm3": 9.4e+18, "conduction_bottom_at": "Γ", "distance_to_the_next_conduction_band_eV": 1.1, "hole_mass_mₑ": 3.1, "hole_masses_by_direction_mₑ": {"at 3° from [10−1]": 1.8, "across that direction": 4.8}, "hole_density_of_states_mass_mₑ": 4.2, "effective_density_of_valence_states_at_300_K_per_cm3": 2.1e+20, "valence_top_at": "Γ", "distance_to_the_next_valence_band_eV": 0.09}, "ground_state": {"method": "r²SCAN", "program": "our DFT code", "energy_above_hull_meV_per_atom": 2, "magnetic_order_without_4f_moments": "none"}, "notes_on_the_results": {"on_the_method": {"known_error": "We have no test on bands as narrow as its holes', whose masses depend strongly on the functional, and whose real carriers often hop as small polarons."}}, "run_times": {"this_property": ["Our DFT code, r²SCAN single point with band energies (11 atoms, 75 k-points, bands at 114 k-points): 22 s on 4 vCPUs (Intel Xeon).", "Our DFT code, r²SCAN single point with band energies, 4 runs (11 atoms, 75 k-points): from 14 s (bands at 143 k-points) to 51 s (bands at 279 k-points) on 16 vCPUs (Intel Xeon), summing to 98 s.", "BoltzTraP2, band interpolation and Boltzmann transport (11 atoms, 4 bands, 512 irreducible k-points): 9 s on 4 vCPUs (AMD EPYC).", "Together these used 28 vCPU-minutes."]}}